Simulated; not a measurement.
{"formula": "MnAl", "space_group": "P4/mmm", "property": "surface energy and work function", "of": {"face": "(0 0 1)", "terminations": ["Mn, with Al at 1.79 Å beneath it as cut", "Al, with Mn at 1.79 Å beneath it as cut"]}, "method": {"name": "r²SCAN on a slab", "program": "dft", "known_error": "In our r²SCAN tests on four faces of Fe and Ni, work functions were 0.25 to 1.0 eV too low, and Fe's mean surface energy matched measurement; other magnets' are untested."}, "notes": ["The slab was started in the crystal's magnetic order, and no other was tried at the face.", "The surface stress is rough: in our test on one face of a metal, it went from 0.8 to 1.9 N/m with the mesh and the thickness.", "The moments are sizes, for each element's outermost atoms, however deep those lie. Each is within a sphere whose radius is about 0.4 of its atom's shortest bond, so a change in that bond at the face changes the value by that alone.", "The cut breaks 51.6 Mn–Al (2.66 Å) bonds per nm², for the two new faces together.", "The slab's two sides differ, so its energy and stress are their means, and any pair of numbers is in the order of the terminations.", "The slab is bare and stoichiometric. A learned potential (PET-OMat) chose its cut and starting positions, from which r²SCAN relaxed it, with its middle held. A reconstruction may have been missed, and no other thickness was tried.", "The remaining notes are on the crystal's structure and ground state.", "r²SCAN can give a metal moments that are too large, or that the real one lacks, and can choose the wrong order.", "r²SCAN's large moments on Mn made several metals' volumes over 5% too large in our tests."], "caution": "The crystal's structure or ground state is in some doubt; see the notes after the results.", "structure": {"cell": {"a": 2.784, "c": 3.583}, "sites": [["Mn", "1a", 0, 0, 0], ["Al", "1d", 0.5, 0.5, 0.5]], "relaxed_in": "r²SCAN", "starting_structure": "a calculated one from the Materials Project", "slab": {"atoms": 8, "thickness_A": 14.3, "surface_cell": {"a": 2.78, "b": 2.78, "gamma": 90.0}}}, "values": {"mean_surface_energy_J_per_m2": 2.02, "work_function_eV": [3.74, 4.34], "mean_tensile_surface_stress_averaged_over_directions_N_per_m": 0.1, "outer_atoms_move_out_from_slab_middle_A": [{"Mn": -0.03}, {"Al": -0.1}], "moment_within_spheres_of_topmost_atoms_μB": [{"Mn": 3.81}, {"Mn": 3.02}], "their_moment_within_spheres_in_the_crystal_μB": [{"Mn": 3.16}, {"Mn": 3.16}]}, "ground_state": {"method": "r²SCAN", "program": "dft", "energy_above_hull_meV_per_atom": 0, "magnetic_order": "antiferromagnetic"}, "notes_on_the_results": {"notes": ["The remaining notes are on the crystal's structure and ground state.", "The crystal's relaxation began in space group Pm-3m with 2 atoms in the primitive cell, and didn't keep that symmetry.", "Against the structure on which the magnetic orders were first compared, the lowest one's relaxation strains the crystal by up to 16.7%."]}, "run_times": {"this_property": ["The learned potential PET-OMat, first guess at the structure, which DFT may not use (4 atoms): 9 s on 4 vCPUs (Intel Xeon).", "The learned potential PET-OMat, screening and relaxations of candidate slabs, 3 runs (at most 96 atoms): from 19 s (1 face) to 52 s (12 faces) on 16 vCPUs, summing to 95 s.", "r²SCAN relaxation in a fixed cell, 4 runs (spin-polarised, cell with vacuum): from 26 s (8 atoms, 169 k-points, 3 steps) to 3.6 min (16 atoms, 78 k-points, 5 steps) on 16 vCPUs, summing to 8.1 min.", "r²SCAN single point, 3 runs (spin-polarised, cell with vacuum): from 61 s to 87 s (both of those: 16 atoms, 160 k-points) on 16 vCPUs (AMD EPYC), summing to 3.8 min.", "r²SCAN single point, 4 runs (spin-polarised): from 11 s (4 atoms, 4,000 k-points) to 57 s (8 atoms, 400 k-points, cell with vacuum) on 4 vCPUs (AMD EPYC), summing to 2.3 min.", "Together these used 3.7 vCPU-hours.", "These runs were for 4 cuts of its faces together."]}}